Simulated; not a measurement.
{"material": "amorphous Sc₀.₆Ti₀.₄O₁.₇ on GaN", "family": "amorphous insulators on GaN and silicon carbide", "design": {"channel": "GaN", "host": "Sc", "guest": "Ti", "share": 0.4, "nitrogen": 0}, "what": "one periodic stack of amorphous Sc₀.₆Ti₀.₄O₁.₇ and GaN(0001), with two interfaces", "formula": "Ga120Sc24Ti16H18N120O77", "method": "Quenched from the melt with the learned potential PET-MAD, and partly relaxed in r²SCAN with the channel's inner planes held. The barriers use this stack's line-up, HSE06 edges for the channel, and dielectric-dependent PBE0 edges for the vibrating glass. The channel is two mirrored halves, whose backs are capped with hydrogen and face each other across a gap.", "check_against_measurements": {"summary": "Barriers for holes were compared with 18 photoemission values from three groups, mostly of simple oxides on GaN. A change of insulator within one group's values was 0.63 eV off, against 1.03 eV for predicting no change, but among the metal oxides alone it was hardly better than predicting no change. Barriers for electrons failed the same check (1.6 eV off, no better than no change), and oxynitrides, the interface's own dipole and the other properties are unchecked.", "properties": {"barrier for holes": {"bar": "missed, with an error in a change of 0.63 eV, where 0.5 was allowed and predicting no change gives 1.03", "least_change_taken_as_resolved": "0.65 eV"}}, "failed": {"barrier for electrons": "an error in a change of 1.63 eV, against a bar of 0.50 and 1.60 for predicting no change"}}, "known_limit": "Against 12 measured cases on GaN and SiC, ten of this method's conduction edges were within about 0.8 eV, as often high as low. MgO's was about 3 eV too low, and that of an oxide of Al and Ti 1.5 eV too high. So a change in the barrier for electrons between insulators was no better than predicting none.", "caveats": ["By our own rule, a cell is partly crystallised if its cations' strongest Bragg peak is over half a perfect crystal's. Glassy ones have 0.15 to 0.4 of it, and some lie between.", "The hybrid's gaps of these glasses can miss those of real films by about 2 eV either way. Silica's is 9.9 eV against a measured 8.9 (Afanas'ev and Stesmans, 2000), and MgO's barriers on GaN are 2.3 eV for holes and 0.1 for electrons, against a measured 1.2 and 2.8 (Supardan and colleagues, 2019)."], "quench_ps": 14.1, "partly_crystallised": false, "strongest_bragg_peak_of_the_cations": 0.357, "barriers_ev": {"electrons": 1.072, "holes": 1.005}, "r2scan_gap_at_one_k_point_ev": 2.129, "largest_force_left_ev_angstrom": 0.089, "structure_from_learned_potential": {"lattice_angstrom": [[9.567, 5.524, 0.0], [-9.567, 5.524, 0.0], [0.0, 0.0, 44.806]], "sites_fractional": [["Ga", 0.0035, 0.504, 0.6247], ["Ga", 0.1687, 0.8364, 0.6248], ["Ga", 0.0011, 0.003, 0.6261], ["Ga", 0.1683, 0.3375, 0.6257], ["Ga", 0.3343, 0.6684, 0.6253], ["Ga", 0.3338, 0.1688, 0.6266], ["Ga", 0.501, 0.5026, 0.6257], ["Ga", 0.6687, 0.8354, 0.6259], ["Ga", 0.5012, 0.0046, 0.6252], ["Ga", 0.6658, 0.3323, 0.6264], ["Ga", 0.8326, 0.6701, 0.6265], ["Ga", 0.8331, 0.1709, 0.6255], ["N", 0.1693, 0.6708, 0.6108], ["N", 0.334, 0.0029, 0.6113], ["N", 0.167, 0.1696, 0.6119], ["N", 0.3352, 0.5021, 0.6114], ["N", 0.5023, 0.8364, 0.6119], ["N", 0.5006, 0.3361, 0.6124], ["N", 0.6669, 0.6686, 0.6115], ["N", 0.834, 0.0028, 0.6121], ["N", 0.6673, 0.1683, 0.6107], ["N", 0.8335, 0.503, 0.6131], ["N", 1.0, 0.835, 0.6121], ["N", 0.0011, 0.3357, 0.6114], ["Ga", 0.1673, 0.6673, 0.5677], ["Ga", 0.3336, 0.0006, 0.568], ["Ga", 0.1668, 0.1669, 0.5684], ["Ga", 0.3335, 0.5001, 0.568], ["Ga", 0.5005, 0.8339, 0.5683], ["Ga", 0.5, 0.3335, 0.5686], ["Ga", 0.6667, 0.6669, 0.5681], ["Ga", 0.8335, 0.0004, 0.5684], ["Ga", 0.6668, 0.1668, 0.5678], ["Ga", 0.833, 0.5003, 0.5687], ["Ga", 0.9999, 0.8335, 0.5683], ["Ga", 0.0003, 0.3333, 0.568], ["N", 0.0, 0.5, 0.5539], ["N", 0.1667, 0.8333, 0.5539], ["N", 0.0, 0.0, 0.5539], ["N", 0.1667, 0.3333, 0.5539], ["N", 0.3333, 0.6667, 0.5539], ["N", 0.3333, 0.1667, 0.5539], ["N", 0.5, 0.5, 0.5539], ["N", 0.6667, 0.8333, 0.5539], ["N", 0.5, 0.0, 0.5539], ["N", 0.6667, 0.3333, 0.5539], ["N", 0.8333, 0.6667, 0.5539], ["N", 0.8333, 0.1667, 0.5539], ["Ga", 0.0, 0.5, 0.5103], ["Ga", 0.1667, 0.8333, 0.5103], ["Ga", 0.0, 0.0, 0.5103], ["Ga", 0.1667, 0.3333, 0.5103], ["Ga", 0.3333, 0.6667, 0.5103], ["Ga", 0.3333, 0.1667, 0.5103], ["Ga", 0.5, 0.5, 0.5103], ["Ga", 0.6667, 0.8333, 0.5103], ["Ga", 0.5, 0.0, 0.5103], ["Ga", 0.6667, 0.3333, 0.5103], ["Ga", 0.8333, 0.6667, 0.5103], ["Ga", 0.8333, 0.1667, 0.5103], ["N", 0.1667, 0.6667, 0.496], ["N", 0.3333, 1.0, 0.496], ["N", 0.1667, 0.1667, 0.496], ["N", 0.3333, 0.5, 0.496], ["N", 0.5, 0.8333, 0.496], ["N", 0.5, 0.3333, 0.496], ["N", 0.6667, 0.6667, 0.496], ["N", 0.8333, 1.0, 0.496], ["N", 0.6667, 0.1667, 0.496], ["N", 0.8333, 0.5, 0.496], ["N", 0.0, 0.8333, 0.496], ["N", 1.0, 0.3333, 0.496], ["Ga", 0.1667, 0.6667, 0.4523], ["Ga", 0.3333, 1.0, 0.4523], ["Ga", 0.1667, 0.1667, 0.4523], ["Ga", 0.3333, 0.5, 0.4523], ["Ga", 0.5, 0.8333, 0.4523], ["Ga", 0.5, 0.3333, 0.4523], ["Ga", 0.6667, 0.6667, 0.4523], ["Ga", 0.8333, 1.0, 0.4523], ["Ga", 0.6667, 0.1667, 0.4523], ["Ga", 0.8333, 0.5, 0.4523], ["Ga", 0.0, 0.8333, 0.4523], ["Ga", 1.0, 0.3333, 0.4523], ["N", 0.0, 0.5, 0.438], ["N", 0.1667, 0.8333, 0.438], ["N", 0.0, 0.0, 0.438], ["N", 0.1667, 0.3333, 0.438], ["N", 0.3333, 0.6667, 0.438], ["N", 0.3333, 0.1667, 0.438], ["N", 0.5, 0.5, 0.438], ["N", 0.6667, 0.8333, 0.438], ["N", 0.5, 0.0, 0.438], ["N", 0.6667, 0.3333, 0.438], ["N", 0.8333, 0.6667, 0.438], ["N", 0.8333, 0.1667, 0.438], ["Ga", 0.0, 0.5, 0.3943], ["Ga", 0.1667, 0.8333, 0.3943], ["Ga", 0.0, 0.0, 0.3943], ["Ga", 0.1667, 0.3333, 0.3943], ["Ga", 0.3333, 0.6667, 0.3943], ["Ga", 0.3333, 0.1667, 0.3943], ["Ga", 0.5, 0.5, 0.3943], ["Ga", 0.6667, 0.8333, 0.3943], ["Ga", 0.5, 0.0, 0.3943], ["Ga", 0.6667, 0.3333, 0.3943], ["Ga", 0.8333, 0.6667, 0.3943], ["Ga", 0.8333, 0.1667, 0.3943], ["N", 0.1667, 0.6667, 0.3801], ["N", 0.3333, 1.0, 0.3801], ["N", 0.1667, 0.1667, 0.3801], ["N", 0.3333, 0.5, 0.3801], ["N", 0.5, 0.8333, 0.3801], ["N", 0.5, 0.3333, 0.3801], ["N", 0.6667, 0.6667, 0.3801], ["N", 0.8333, 1.0, 0.3801], ["N", 0.6667, 0.1667, 0.3801], ["N", 0.8333, 0.5, 0.3801], ["N", 0.0, 0.8333, 0.3801], ["N", 1.0, 0.3333, 0.3801], ["H", 0.3333, 1.0, 0.3573], ["H", 0.1667, 0.1667, 0.3573], ["H", 0.3333, 0.5, 0.3573], ["H", 0.5, 0.8333, 0.3573], ["H", 0.6667, 0.6667, 0.3573], ["H", 0.6667, 0.1667, 0.3573], ["H", 0.8333, 0.5, 0.3573], ["H", 0.0, 0.8333, 0.3573], ["H", 1.0, 0.3333, 0.3573], ["Ga", 0.0014, 0.5026, 0.9984], ["Ga", 0.1669, 0.8364, 0.9986], ["Ga", 0.9986, 0.002, 0.9984], ["Ga", 0.166, 0.3361, 0.0011], ["Ga", 0.3343, 0.6686, 0.999], ["Ga", 0.3318, 0.1698, 0.0019], ["Ga", 0.4995, 0.502, 0.0012], ["Ga", 0.6649, 0.8346, 0.0005], ["Ga", 0.4995, 0.0029, 0.0001], ["Ga", 0.6657, 0.3347, 0.9992], ["Ga", 0.8305, 0.6641, 0.0008], ["Ga", 0.8324, 0.1679, 0.9986], ["N", 0.1688, 0.6711, 0.0135], ["N", 0.3326, 0.0025, 0.0141], ["N", 0.1633, 0.1667, 0.0144], ["N", 0.3328, 0.5019, 0.0147], ["N", 0.4987, 0.8356, 0.0141], ["N", 0.5005, 0.336, 0.015], ["N", 0.6652, 0.6685, 0.0148], ["N", 0.8318, 0.0011, 0.014], ["N", 0.6676, 0.1698, 0.0138], ["N", 0.8336, 0.4992, 0.0139], ["N", 0.9983, 0.834, 0.0131], ["N", 0.9981, 0.3339, 0.0138], ["Ga", 0.1671, 0.6674, 0.0572], ["Ga", 0.3332, 0.9998, 0.0578], ["Ga", 0.1657, 0.1663, 0.058], ["Ga", 0.3333, 0.5005, 0.0581], ["Ga", 0.4997, 0.8334, 0.0577], ["Ga", 0.5007, 0.3339, 0.0582], ["Ga", 0.6666, 0.6671, 0.0582], ["Ga", 0.8335, 0.0005, 0.0575], ["Ga", 0.6673, 0.1674, 0.0575], ["Ga", 0.8337, 0.4995, 0.0575], ["Ga", 0.0002, 0.8338, 0.0572], ["Ga", 0.9993, 0.3333, 0.0575], ["N", 0.0, 0.5, 0.0722], ["N", 0.1667, 0.8333, 0.0722], ["N", 0.0, 0.0, 0.0722], ["N", 0.1667, 0.3333, 0.0722], ["N", 0.3333, 0.6667, 0.0722], ["N", 0.3333, 0.1667, 0.0722], ["N", 0.5, 0.5, 0.0722], ["N", 0.6667, 0.8333, 0.0722], ["N", 0.5, 0.0, 0.0722], ["N", 0.6667, 0.3333, 0.0722], ["N", 0.8333, 0.6667, 0.0722], ["N", 0.8333, 0.1667, 0.0722], ["Ga", 0.0, 0.5, 0.1159], ["Ga", 0.1667, 0.8333, 0.1159], ["Ga", 0.0, 0.0, 0.1159], ["Ga", 0.1667, 0.3333, 0.1159], ["Ga", 0.3333, 0.6667, 0.1159], ["Ga", 0.3333, 0.1667, 0.1159], ["Ga", 0.5, 0.5, 0.1159], ["Ga", 0.6667, 0.8333, 0.1159], ["Ga", 0.5, 0.0, 0.1159], ["Ga", 0.6667, 0.3333, 0.1159], ["Ga", 0.8333, 0.6667, 0.1159], ["Ga", 0.8333, 0.1667, 0.1159], ["N", 0.1667, 0.6667, 0.1302], ["N", 0.3333, 1.0, 0.1302], ["N", 0.1667, 0.1667, 0.1302], ["N", 0.3333, 0.5, 0.1302], ["N", 0.5, 0.8333, 0.1302], ["N", 0.5, 0.3333, 0.1302], ["N", 0.6667, 0.6667, 0.1302], ["N", 0.8333, 1.0, 0.1302], ["N", 0.6667, 0.1667, 0.1302], ["N", 0.8333, 0.5, 0.1302], ["N", 0.0, 0.8333, 0.1302], ["N", 1.0, 0.3333, 0.1302], ["Ga", 0.1667, 0.6667, 0.1739], ["Ga", 0.3333, 1.0, 0.1739], ["Ga", 0.1667, 0.1667, 0.1739], ["Ga", 0.3333, 0.5, 0.1739], ["Ga", 0.5, 0.8333, 0.1739], ["Ga", 0.5, 0.3333, 0.1739], ["Ga", 0.6667, 0.6667, 0.1739], ["Ga", 0.8333, 1.0, 0.1739], ["Ga", 0.6667, 0.1667, 0.1739], ["Ga", 0.8333, 0.5, 0.1739], ["Ga", 0.0, 0.8333, 0.1739], ["Ga", 1.0, 0.3333, 0.1739], ["N", 0.0, 0.5, 0.1882], ["N", 0.1667, 0.8333, 0.1882], ["N", 0.0, 0.0, 0.1882], ["N", 0.1667, 0.3333, 0.1882], ["N", 0.3333, 0.6667, 0.1882], ["N", 0.3333, 0.1667, 0.1882], ["N", 0.5, 0.5, 0.1882], ["N", 0.6667, 0.8333, 0.1882], ["N", 0.5, 0.0, 0.1882], ["N", 0.6667, 0.3333, 0.1882], ["N", 0.8333, 0.6667, 0.1882], ["N", 0.8333, 0.1667, 0.1882], ["Ga", 0.0, 0.5, 0.2319], ["Ga", 0.1667, 0.8333, 0.2319], ["Ga", 0.0, 0.0, 0.2319], ["Ga", 0.1667, 0.3333, 0.2319], ["Ga", 0.3333, 0.6667, 0.2319], ["Ga", 0.3333, 0.1667, 0.2319], ["Ga", 0.5, 0.5, 0.2319], ["Ga", 0.6667, 0.8333, 0.2319], ["Ga", 0.5, 0.0, 0.2319], ["Ga", 0.6667, 0.3333, 0.2319], ["Ga", 0.8333, 0.6667, 0.2319], ["Ga", 0.8333, 0.1667, 0.2319], ["N", 0.1667, 0.6667, 0.2461], ["N", 0.3333, 1.0, 0.2461], ["N", 0.1667, 0.1667, 0.2461], ["N", 0.3333, 0.5, 0.2461], ["N", 0.5, 0.8333, 0.2461], ["N", 0.5, 0.3333, 0.2461], ["N", 0.6667, 0.6667, 0.2461], ["N", 0.8333, 1.0, 0.2461], ["N", 0.6667, 0.1667, 0.2461], ["N", 0.8333, 0.5, 0.2461], ["N", 0.0, 0.8333, 0.2461], ["N", 1.0, 0.3333, 0.2461], ["H", 0.3333, 1.0, 0.2689], ["H", 0.1667, 0.1667, 0.2689], ["H", 0.3333, 0.5, 0.2689], ["H", 0.5, 0.8333, 0.2689], ["H", 0.6667, 0.6667, 0.2689], ["H", 0.6667, 0.1667, 0.2689], ["H", 0.8333, 0.5, 0.2689], ["H", 0.0, 0.8333, 0.2689], ["H", 1.0, 0.3333, 0.2689], ["O", 0.038, 0.5152, 0.6651], ["O", 0.1136, 0.3968, 0.8377], ["Sc", 0.5063, 0.8466, 0.6905], ["O", 0.202, 0.7277, 0.9069], ["Ti", 0.1491, 0.8551, 0.919], ["O", 0.4242, 0.9268, 0.8556], ["O", 0.746, 0.4798, 0.9001], ["Sc", 0.5951, 0.6701, 0.7601], ["O", 0.8664, 0.8746, 0.722], ["O", 0.6687, 0.9679, 0.8514], ["Ti", 0.331, 0.3348, 0.9388], ["O", 0.0034, 0.6622, 0.7094], ["O", 0.4871, 0.3392, 0.9144], ["O", 0.1566, 0.5845, 0.7859], ["Ti", 0.2716, 0.5453, 0.8082], ["O", 0.0403, 0.8825, 0.7845], ["O", 0.2819, 0.403, 0.794], ["O", 0.2911, 0.3407, 0.7219], ["O", 0.0256, 0.5125, 0.9586], ["Sc", 0.8088, 0.4959, 0.732], ["Sc", 0.2907, 0.6902, 0.7498], ["O", 0.2838, 0.0372, 0.9037], ["O", 0.7019, 0.5408, 0.8455], ["Ti", 0.6685, 0.4975, 0.9352], ["Sc", 0.231, 0.2575, 0.7642], ["O", 0.2053, 0.8067, 0.7577], ["Sc", 0.8858, 0.6446, 0.8737], ["O", 0.0081, 0.5636, 0.8651], ["O", 0.8341, 0.1812, 0.667], ["Sc", 0.173, 0.1763, 0.6931], ["O", 0.7579, 0.8329, 0.7821], ["O", 0.795, 0.645, 0.96], ["O", 0.9133, 0.5867, 0.7679], ["O", 0.3648, 0.1937, 0.7708], ["Sc", 0.7709, 0.4817, 0.8014], ["O", 0.6415, 0.3382, 0.9579], ["O", 0.176, 0.8632, 0.9578], ["Sc", 0.9991, 0.3451, 0.6939], ["O", 0.6716, 0.8324, 0.6683], ["O", 0.6833, 0.5834, 0.7234], ["Ti", 0.6583, 0.6594, 0.6898], ["O", 0.8231, 0.332, 0.7133], ["O", 0.9226, 0.6884, 0.8215], ["O", 0.8377, 0.0033, 0.9088], ["Sc", 0.9997, 0.1812, 0.9332], ["O", 0.2263, 0.0593, 0.8344], ["Sc", 0.8316, 0.83, 0.9355], ["O", 0.1758, 0.3368, 0.959], ["O", 0.4991, 0.0067, 0.6666], ["Ti", 0.2333, 0.1355, 0.8735], ["O", 0.3131, 0.6389, 0.8468], ["Ti", 0.9308, 0.9317, 0.7633], ["Ti", 0.5137, 0.1843, 0.7603], ["Sc", 0.839, 0.0172, 0.6943], ["O", 0.9577, 0.7811, 0.9127], ["O", 0.2003, 0.2267, 0.9107], ["O", 0.5106, 0.5253, 0.6679], ["Ti", 0.621, 0.1019, 0.8656], ["O", 0.9963, 0.001, 0.6675], ["O", 0.3266, 0.817, 0.7101], ["Sc", 0.6564, 0.9984, 0.9348], ["O", 0.4936, 0.4998, 0.9588], ["O", 0.6506, 0.6533, 0.9152], ["O", 0.5122, 0.0221, 0.9589], ["Sc", 0.2086, 0.3775, 0.8766], ["O", 0.0856, 0.8362, 0.8672], ["O", 0.8796, 0.8808, 0.8408], ["O", 0.6681, 0.0154, 0.7098], ["O", 0.6726, 0.3554, 0.7639], ["Sc", 0.167, 0.5432, 0.9315], ["O", 0.5033, 0.0583, 0.7864], ["Sc", 0.3348, 0.5035, 0.6946], ["O", 0.648, 0.5731, 0.7898], ["Ti", 0.152, 0.6691, 0.6901], ["O", 0.5522, 0.2074, 0.8479], ["O", 0.9832, 0.0058, 0.9573], ["O", 0.3172, 0.1526, 0.667], ["O", 0.8226, 0.2097, 0.8656], ["O", 0.351, 0.657, 0.958], ["Sc", 0.0015, 0.8415, 0.6947], ["O", 0.8168, 0.6892, 0.668], ["Sc", 0.334, 0.0103, 0.694], ["O", 0.8596, 0.3829, 0.8188], ["Sc", 0.4739, 0.1553, 0.9344], ["O", 0.3393, 0.1955, 0.9604], ["O", 0.0615, 0.3675, 0.903], ["Sc", 0.382, 0.0218, 0.8214], ["O", 0.5256, 0.8116, 0.9074], ["Ti", 0.9531, 0.3858, 0.8505], ["O", 0.1783, 0.5369, 0.7154], ["O", 0.1655, 0.8306, 0.6668], ["Sc", 0.2068, 0.7406, 0.8607], ["Sc", 0.8669, 0.0403, 0.8652], ["O", 0.1666, 0.0057, 0.7134], ["O", 0.0029, 0.1834, 0.7104], ["Sc", 0.5047, 0.7876, 0.8626], ["Ti", 0.0494, 0.8848, 0.8305], ["O", 0.5098, 0.6811, 0.7155], ["O", 0.0256, 0.1113, 0.7682], ["O", 0.2005, 0.8209, 0.8186], ["O", 0.5113, 0.1453, 0.7184], ["Ti", 0.0834, 0.7208, 0.7852], ["O", 0.8294, 0.1536, 0.957], ["O", 0.3497, 0.5129, 0.9104], ["O", 0.3378, 0.6697, 0.6664], ["O", 0.0779, 0.1462, 0.8638], ["Ti", 0.6708, 0.185, 0.6932], ["Ti", 0.7261, 0.707, 0.8209], ["O", 0.5784, 0.6926, 0.837], ["O", 0.3593, 0.3123, 0.8627], ["O", 0.1791, 0.3482, 0.6673], ["O", 0.5977, 0.1112, 0.9049], ["Ti", 0.496, 0.6644, 0.9317], ["Sc", 0.5676, 0.3796, 0.8709], ["O", 0.4219, 0.6686, 0.7773], ["O", 0.6573, 0.2988, 0.6663], ["O", 0.6562, 0.83, 0.9583]]}, "structure_after_r2scan": {"lattice_angstrom": [[9.567, 5.524, 0.0], [-9.567, 5.524, 0.0], [0.0, 0.0, 44.806]], "sites_fractional": [["Ga", 0.0032, 0.5007, 0.6252], ["Ga", 0.1685, 0.8334, 0.6253], ["Ga", 0.0011, 1.0, 0.6264], ["Ga", 0.1683, 0.3345, 0.6263], ["Ga", 0.3339, 0.6652, 0.6258], ["Ga", 0.3337, 0.1657, 0.627], ["Ga", 0.5007, 0.4998, 0.626], ["Ga", 0.6685, 0.8322, 0.6261], ["Ga", 0.5011, 0.0016, 0.6256], ["Ga", 0.6657, 0.3294, 0.6272], ["Ga", 0.8323, 0.6671, 0.6269], ["Ga", 0.8331, 0.1682, 0.6258], ["N", 0.1691, 0.6679, 0.6112], ["N", 0.3339, 0.0001, 0.6116], ["N", 0.1671, 0.167, 0.6122], ["N", 0.3349, 0.4993, 0.6118], ["N", 0.5021, 0.8335, 0.6123], ["N", 0.5007, 0.3334, 0.6127], ["N", 0.6668, 0.6659, 0.6117], ["N", 0.834, 0.0002, 0.6124], ["N", 0.6673, 0.1659, 0.6111], ["N", 0.8334, 0.5, 0.6134], ["N", 1.0, 0.8322, 0.6123], ["N", 0.0013, 0.3329, 0.6117], ["Ga", 0.1673, 0.6671, 0.568], ["Ga", 0.3336, 0.0003, 0.5682], ["Ga", 0.1668, 0.1668, 0.5686], ["Ga", 0.3335, 0.4998, 0.5683], ["Ga", 0.5004, 0.8335, 0.5685], ["Ga", 0.5, 0.3332, 0.5688], ["Ga", 0.6667, 0.6666, 0.5682], ["Ga", 0.8335, 0.0002, 0.5686], ["Ga", 0.6668, 0.1666, 0.568], ["Ga", 0.833, 0.5, 0.5689], ["Ga", 0.9999, 0.8332, 0.5685], ["Ga", 0.0003, 0.333, 0.5682], ["N", 0.0, 0.5, 0.5539], ["N", 0.1667, 0.8333, 0.5539], ["N", 0.0, 0.0, 0.5539], ["N", 0.1667, 0.3333, 0.5539], ["N", 0.3333, 0.6667, 0.5539], ["N", 0.3333, 0.1667, 0.5539], ["N", 0.5, 0.5, 0.5539], ["N", 0.6667, 0.8333, 0.5539], ["N", 0.5, 0.0, 0.5539], ["N", 0.6667, 0.3333, 0.5539], ["N", 0.8333, 0.6667, 0.5539], ["N", 0.8333, 0.1667, 0.5539], ["Ga", 0.0, 0.5, 0.5103], ["Ga", 0.1667, 0.8333, 0.5103], ["Ga", 0.0, 0.0, 0.5103], ["Ga", 0.1667, 0.3333, 0.5103], ["Ga", 0.3333, 0.6667, 0.5103], ["Ga", 0.3333, 0.1667, 0.5103], ["Ga", 0.5, 0.5, 0.5103], ["Ga", 0.6667, 0.8333, 0.5103], ["Ga", 0.5, 0.0, 0.5103], ["Ga", 0.6667, 0.3333, 0.5103], ["Ga", 0.8333, 0.6667, 0.5103], ["Ga", 0.8333, 0.1667, 0.5103], ["N", 0.1667, 0.6667, 0.496], ["N", 0.3333, 1.0, 0.496], ["N", 0.1667, 0.1667, 0.496], ["N", 0.3333, 0.5, 0.496], ["N", 0.5, 0.8333, 0.496], ["N", 0.5, 0.3333, 0.496], ["N", 0.6667, 0.6667, 0.496], ["N", 0.8333, 1.0, 0.496], ["N", 0.6667, 0.1667, 0.496], ["N", 0.8333, 0.5, 0.496], ["N", 0.0, 0.8333, 0.496], ["N", 1.0, 0.3333, 0.496], ["Ga", 0.1667, 0.6667, 0.4523], ["Ga", 0.3333, 1.0, 0.4523], ["Ga", 0.1667, 0.1667, 0.4523], ["Ga", 0.3333, 0.5, 0.4523], ["Ga", 0.5, 0.8333, 0.4523], ["Ga", 0.5, 0.3333, 0.4523], ["Ga", 0.6667, 0.6667, 0.4523], ["Ga", 0.8333, 1.0, 0.4523], ["Ga", 0.6667, 0.1667, 0.4523], ["Ga", 0.8333, 0.5, 0.4523], ["Ga", 0.0, 0.8333, 0.4523], ["Ga", 1.0, 0.3333, 0.4523], ["N", 0.0, 0.5, 0.438], ["N", 0.1667, 0.8333, 0.438], ["N", 0.0, 0.0, 0.438], ["N", 0.1667, 0.3333, 0.438], ["N", 0.3333, 0.6667, 0.438], ["N", 0.3333, 0.1667, 0.438], ["N", 0.5, 0.5, 0.438], ["N", 0.6667, 0.8333, 0.438], ["N", 0.5, 0.0, 0.438], ["N", 0.6667, 0.3333, 0.438], ["N", 0.8333, 0.6667, 0.438], ["N", 0.8333, 0.1667, 0.438], ["Ga", 0.0, 0.5, 0.3943], ["Ga", 0.1667, 0.8333, 0.3943], ["Ga", 0.0, 0.0, 0.3943], ["Ga", 0.1667, 0.3333, 0.3943], ["Ga", 0.3333, 0.6667, 0.3943], ["Ga", 0.3333, 0.1667, 0.3943], ["Ga", 0.5, 0.5, 0.3943], ["Ga", 0.6667, 0.8333, 0.3943], ["Ga", 0.5, 0.0, 0.3943], ["Ga", 0.6667, 0.3333, 0.3943], ["Ga", 0.8333, 0.6667, 0.3943], ["Ga", 0.8333, 0.1667, 0.3943], ["N", 0.1667, 0.6667, 0.3801], ["N", 0.3333, 1.0, 0.3801], ["N", 0.1667, 0.1667, 0.3801], ["N", 0.3333, 0.5, 0.3801], ["N", 0.5, 0.8333, 0.3801], ["N", 0.5, 0.3333, 0.3801], ["N", 0.6667, 0.6667, 0.3801], ["N", 0.8333, 1.0, 0.3801], ["N", 0.6667, 0.1667, 0.3801], ["N", 0.8333, 0.5, 0.3801], ["N", 0.0, 0.8333, 0.3801], ["N", 1.0, 0.3333, 0.3801], ["H", 0.3333, 1.0, 0.3573], ["H", 0.1667, 0.1667, 0.3573], ["H", 0.3333, 0.5, 0.3573], ["H", 0.5, 0.8333, 0.3573], ["H", 0.6667, 0.6667, 0.3573], ["H", 0.6667, 0.1667, 0.3573], ["H", 0.8333, 0.5, 0.3573], ["H", 0.0, 0.8333, 0.3573], ["H", 1.0, 0.3333, 0.3573], ["Ga", 0.0022, 0.502, 0.9987], ["Ga", 0.1667, 0.8356, 0.9987], ["Ga", 0.9982, 0.0007, 0.9987], ["Ga", 0.1661, 0.3348, 0.0013], ["Ga", 0.3341, 0.6677, 0.9991], ["Ga", 0.3323, 0.1694, 0.0019], ["Ga", 0.4993, 0.5012, 0.0013], ["Ga", 0.665, 0.8339, 0.0003], ["Ga", 0.5, 0.0025, 1.0], ["Ga", 0.6659, 0.3345, 0.9995], ["Ga", 0.8304, 0.6635, 0.0008], ["Ga", 0.8324, 0.167, 0.9987], ["N", 0.1693, 0.6709, 0.0136], ["N", 0.3329, 0.0019, 0.014], ["N", 0.1637, 0.1657, 0.0145], ["N", 0.3327, 0.5013, 0.0148], ["N", 0.499, 0.8352, 0.014], ["N", 0.5008, 0.3357, 0.0151], ["N", 0.6652, 0.668, 0.0148], ["N", 0.8318, 0.0002, 0.0141], ["N", 0.6679, 0.1694, 0.0139], ["N", 0.8342, 0.499, 0.0139], ["N", 0.9985, 0.8332, 0.0132], ["N", 0.9984, 0.3329, 0.0139], ["Ga", 0.1672, 0.6674, 0.0572], ["Ga", 0.3332, 0.9997, 0.0577], ["Ga", 0.1657, 0.1662, 0.058], ["Ga", 0.3332, 0.5004, 0.0581], ["Ga", 0.4997, 0.8334, 0.0576], ["Ga", 0.5007, 0.3339, 0.0583], ["Ga", 0.6665, 0.6671, 0.0581], ["Ga", 0.8333, 0.0003, 0.0575], ["Ga", 0.6674, 0.1673, 0.0575], ["Ga", 0.8337, 0.4995, 0.0575], ["Ga", 0.0001, 0.8337, 0.0572], ["Ga", 0.9992, 0.3331, 0.0575], ["N", 0.0, 0.5, 0.0722], ["N", 0.1667, 0.8333, 0.0722], ["N", 0.0, 0.0, 0.0722], ["N", 0.1667, 0.3333, 0.0722], ["N", 0.3333, 0.6667, 0.0722], ["N", 0.3333, 0.1667, 0.0722], ["N", 0.5, 0.5, 0.0722], ["N", 0.6667, 0.8333, 0.0722], ["N", 0.5, 0.0, 0.0722], ["N", 0.6667, 0.3333, 0.0722], ["N", 0.8333, 0.6667, 0.0722], ["N", 0.8333, 0.1667, 0.0722], ["Ga", 0.0, 0.5, 0.1159], ["Ga", 0.1667, 0.8333, 0.1159], ["Ga", 0.0, 0.0, 0.1159], ["Ga", 0.1667, 0.3333, 0.1159], ["Ga", 0.3333, 0.6667, 0.1159], ["Ga", 0.3333, 0.1667, 0.1159], ["Ga", 0.5, 0.5, 0.1159], ["Ga", 0.6667, 0.8333, 0.1159], ["Ga", 0.5, 0.0, 0.1159], ["Ga", 0.6667, 0.3333, 0.1159], ["Ga", 0.8333, 0.6667, 0.1159], ["Ga", 0.8333, 0.1667, 0.1159], ["N", 0.1667, 0.6667, 0.1302], ["N", 0.3333, 1.0, 0.1302], ["N", 0.1667, 0.1667, 0.1302], ["N", 0.3333, 0.5, 0.1302], ["N", 0.5, 0.8333, 0.1302], ["N", 0.5, 0.3333, 0.1302], ["N", 0.6667, 0.6667, 0.1302], ["N", 0.8333, 1.0, 0.1302], ["N", 0.6667, 0.1667, 0.1302], ["N", 0.8333, 0.5, 0.1302], ["N", 0.0, 0.8333, 0.1302], ["N", 1.0, 0.3333, 0.1302], ["Ga", 0.1667, 0.6667, 0.1739], ["Ga", 0.3333, 1.0, 0.1739], ["Ga", 0.1667, 0.1667, 0.1739], ["Ga", 0.3333, 0.5, 0.1739], ["Ga", 0.5, 0.8333, 0.1739], ["Ga", 0.5, 0.3333, 0.1739], ["Ga", 0.6667, 0.6667, 0.1739], ["Ga", 0.8333, 1.0, 0.1739], ["Ga", 0.6667, 0.1667, 0.1739], ["Ga", 0.8333, 0.5, 0.1739], ["Ga", 0.0, 0.8333, 0.1739], ["Ga", 1.0, 0.3333, 0.1739], ["N", 0.0, 0.5, 0.1882], ["N", 0.1667, 0.8333, 0.1882], ["N", 0.0, 0.0, 0.1882], ["N", 0.1667, 0.3333, 0.1882], ["N", 0.3333, 0.6667, 0.1882], ["N", 0.3333, 0.1667, 0.1882], ["N", 0.5, 0.5, 0.1882], ["N", 0.6667, 0.8333, 0.1882], ["N", 0.5, 0.0, 0.1882], ["N", 0.6667, 0.3333, 0.1882], ["N", 0.8333, 0.6667, 0.1882], ["N", 0.8333, 0.1667, 0.1882], ["Ga", 0.0, 0.5, 0.2319], ["Ga", 0.1667, 0.8333, 0.2319], ["Ga", 0.0, 0.0, 0.2319], ["Ga", 0.1667, 0.3333, 0.2319], ["Ga", 0.3333, 0.6667, 0.2319], ["Ga", 0.3333, 0.1667, 0.2319], ["Ga", 0.5, 0.5, 0.2319], ["Ga", 0.6667, 0.8333, 0.2319], ["Ga", 0.5, 0.0, 0.2319], ["Ga", 0.6667, 0.3333, 0.2319], ["Ga", 0.8333, 0.6667, 0.2319], ["Ga", 0.8333, 0.1667, 0.2319], ["N", 0.1667, 0.6667, 0.2461], ["N", 0.3333, 1.0, 0.2461], ["N", 0.1667, 0.1667, 0.2461], ["N", 0.3333, 0.5, 0.2461], ["N", 0.5, 0.8333, 0.2461], ["N", 0.5, 0.3333, 0.2461], ["N", 0.6667, 0.6667, 0.2461], ["N", 0.8333, 1.0, 0.2461], ["N", 0.6667, 0.1667, 0.2461], ["N", 0.8333, 0.5, 0.2461], ["N", 0.0, 0.8333, 0.2461], ["N", 1.0, 0.3333, 0.2461], ["H", 0.3333, 1.0, 0.2689], ["H", 0.1667, 0.1667, 0.2689], ["H", 0.3333, 0.5, 0.2689], ["H", 0.5, 0.8333, 0.2689], ["H", 0.6667, 0.6667, 0.2689], ["H", 0.6667, 0.1667, 0.2689], ["H", 0.8333, 0.5, 0.2689], ["H", 0.0, 0.8333, 0.2689], ["H", 1.0, 0.3333, 0.2689], ["O", 0.0369, 0.5074, 0.6655], ["O", 0.1154, 0.3939, 0.838], ["Sc", 0.5053, 0.8391, 0.6907], ["O", 0.2037, 0.7258, 0.9064], ["Ti", 0.1501, 0.8517, 0.9188], ["O", 0.4235, 0.9269, 0.8548], ["O", 0.7471, 0.4778, 0.9003], ["Sc", 0.5957, 0.6654, 0.7603], ["O", 0.8675, 0.8696, 0.7221], ["O", 0.6695, 0.9682, 0.8517], ["Ti", 0.3321, 0.3338, 0.9389], ["O", 0.0049, 0.656, 0.71], ["O", 0.4896, 0.3386, 0.9147], ["O", 0.1559, 0.5803, 0.7861], ["Ti", 0.2691, 0.5368, 0.808], ["O", 0.0381, 0.8764, 0.7839], ["O", 0.2812, 0.394, 0.7939], ["O", 0.2922, 0.3313, 0.7228], ["O", 0.029, 0.5104, 0.9591], ["Sc", 0.8087, 0.4895, 0.732], ["Sc", 0.2908, 0.6843, 0.7501], ["O", 0.2842, 0.0348, 0.904], ["O", 0.7054, 0.5382, 0.8458], ["Ti", 0.6687, 0.4956, 0.9352], ["Sc", 0.2362, 0.2465, 0.7652], ["O", 0.2115, 0.8062, 0.7585], ["Sc", 0.8884, 0.6395, 0.8736], ["O", 0.0115, 0.5593, 0.8651], ["O", 0.8338, 0.1749, 0.6674], ["Sc", 0.1722, 0.1686, 0.6934], ["O", 0.7578, 0.8291, 0.7823], ["O", 0.7957, 0.6439, 0.9602], ["O", 0.9126, 0.5812, 0.768], ["O", 0.3669, 0.1761, 0.7749], ["Sc", 0.7689, 0.4781, 0.8013], ["O", 0.6427, 0.3377, 0.9583], ["O", 0.1747, 0.8585, 0.9578], ["Sc", 0.9982, 0.3381, 0.6947], ["O", 0.6709, 0.8258, 0.6684], ["O", 0.6836, 0.5786, 0.7239], ["Ti", 0.6573, 0.6524, 0.69], ["O", 0.8218, 0.3231, 0.7141], ["O", 0.9236, 0.6847, 0.8216], ["O", 0.8382, 0.0013, 0.9089], ["Sc", 0.0004, 0.1783, 0.9332], ["O", 0.2245, 0.056, 0.8349], ["Sc", 0.8324, 0.8276, 0.935], ["O", 0.1765, 0.3315, 0.9596], ["O", 0.499, 0.0007, 0.6669], ["Ti", 0.233, 0.1318, 0.8738], ["O", 0.3155, 0.6386, 0.8455], ["Ti", 0.9309, 0.929, 0.7631], ["Ti", 0.5184, 0.1764, 0.7608], ["Sc", 0.8387, 0.0102, 0.6941], ["O", 0.9577, 0.7766, 0.9125], ["O", 0.2013, 0.2223, 0.9113], ["O", 0.5094, 0.5181, 0.6683], ["Ti", 0.6207, 0.1018, 0.865], ["O", 0.9966, 0.9946, 0.6678], ["O", 0.3262, 0.8106, 0.7104], ["Sc", 0.6577, 0.9969, 0.9341], ["O", 0.4935, 0.4982, 0.9592], ["O", 0.6497, 0.6501, 0.9157], ["O", 0.5149, 0.0222, 0.959], ["Sc", 0.2081, 0.3725, 0.8772], ["O", 0.0862, 0.8322, 0.867], ["O", 0.8831, 0.8803, 0.8408], ["O", 0.6679, 0.0088, 0.7099], ["O", 0.6712, 0.3516, 0.7641], ["Sc", 0.1674, 0.5418, 0.9311], ["O", 0.5185, 0.0568, 0.7871], ["Sc", 0.3345, 0.4944, 0.6954], ["O", 0.6457, 0.5694, 0.7906], ["Ti", 0.1529, 0.6618, 0.6902], ["O", 0.5507, 0.2073, 0.8478], ["O", 0.9817, 0.0011, 0.9577], ["O", 0.3163, 0.1456, 0.6673], ["O", 0.8239, 0.209, 0.8663], ["O", 0.3506, 0.6552, 0.9581], ["Sc", 0.0014, 0.8338, 0.6949], ["O", 0.8167, 0.6829, 0.6684], ["Sc", 0.3341, 0.0036, 0.6942], ["O", 0.8559, 0.3785, 0.8189], ["Sc", 0.476, 0.1546, 0.9344], ["O", 0.3418, 0.1944, 0.9606], ["O", 0.0621, 0.3619, 0.904], ["Sc", 0.3835, 0.025, 0.8196], ["O", 0.5249, 0.8085, 0.9073], ["Ti", 0.9527, 0.3821, 0.85], ["O", 0.1782, 0.5298, 0.7159], ["O", 0.1651, 0.8244, 0.6673], ["Sc", 0.2096, 0.7404, 0.8598], ["Sc", 0.8674, 0.039, 0.865], ["O", 0.1668, 0.9992, 0.7141], ["O", 0.0017, 0.1756, 0.7109], ["Sc", 0.5051, 0.788, 0.8621], ["Ti", 0.0513, 0.882, 0.8301], ["O", 0.5095, 0.6746, 0.7158], ["O", 0.0301, 0.1081, 0.7693], ["O", 0.2015, 0.8216, 0.8181], ["O", 0.5108, 0.1362, 0.719], ["Ti", 0.0838, 0.718, 0.7849], ["O", 0.8299, 0.15, 0.9573], ["O", 0.348, 0.5082, 0.911], ["O", 0.3364, 0.6631, 0.6669], ["O", 0.0777, 0.1452, 0.8649], ["Ti", 0.6703, 0.1779, 0.6934], ["Ti", 0.7298, 0.706, 0.8213], ["O", 0.5873, 0.6926, 0.8396], ["O", 0.3591, 0.3096, 0.8634], ["O", 0.1793, 0.3413, 0.6679], ["O", 0.5975, 0.1092, 0.9045], ["Ti", 0.4956, 0.6627, 0.9317], ["Sc", 0.5674, 0.3785, 0.8709], ["O", 0.421, 0.6616, 0.7778], ["O", 0.6574, 0.2949, 0.667], ["O", 0.6555, 0.8278, 0.9582]]}, "definitions": "The barrier for holes is the channel's valence edge less the insulator's, and that for electrons is the insulator's conduction edge less the channel's. By our own rule, the glass's valence edge passes over one filled level for every 20 anions, which in oxides usually puts it 0.2 to 0.7 eV under the highest, and with nitrogen can put it further. Its conduction edge passes over up to as many empty levels that are spread over fewer than ten atoms.", "run_times": ["r²SCAN and HSE06 on the channel's crystal (4 atoms): 11 s on 16 vCPUs (Intel Xeon).", "melt, quench and vibrations of the glass with PET-MAD, 6 runs (108 atoms): 1,281 to 2,616 s each on 4 vCPUs (AMD EPYC, Intel Xeon).", "r²SCAN relaxation of the glass in the DFT code, 6 runs (108 atoms): 129 to 663 s each on 16 vCPUs (AMD EPYC, Intel Xeon).", "levels of the glass in the DFT code, once with HSE06 and twice with dielectric-dependent PBE0, 6 runs (108 atoms): 391 to 522 s each on 16 vCPUs (AMD EPYC, Intel Xeon).", "melt and quench of the insulator on the channel with PET-MAD, 10 runs (285 atoms): 726 to 2,627 s each on 16 vCPUs (AMD EPYC, Intel Xeon).", "r²SCAN relaxation of the stack in the DFT code, 10 runs (375 atoms): 384 to 716 s each on 16 vCPUs (AMD EPYC, Intel Xeon)."]}